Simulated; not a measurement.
{"formula": "Ca3NiCu2", "space_group": "Pnma", "property": "orbital make-up of the electronic states", "method": {"name": "r²SCAN, with Löwdin's projections of the states", "program": "our DFT code", "known_error": "In our tests on 61 crystals, our DFT code and VASP agreed within 0.05 eV on a centre and 1 point on a share nine times in ten, but another choice of orbitals often changes a share by 10 to 60% of itself, and typically moves a centre by 0.1 eV, or by 0.3 for an early metal's d and 0.7 for a metal's p."}, "notes": ["Our DFT code projects the states on free atoms' orbitals, made orthogonal by Löwdin's method, and our own script averages over energy, so counts and shares are approximate.", "A shell's centre is the mean energy of the middle 80% of its filled states, over all its element's atoms, and its marks are the means around their 10% and 90% points. Its count includes its share of the bonds, so a formally empty shell has one too.", "Energies are from the Fermi level, and states are counted down to −12 eV. A shell may have gaps between its marks, so its centre is a mean and needn't be a level. Weight in a distant band can pull a mark far out, and the centre too.", "Densities of states are of both spins, and are converged to about 5%, except beside narrow peaks and in dips. Those at the Fermi level are averaged over about 0.1 eV, so beside a steep edge they take in its tail.", "The empty d shell of Ca is projected on for the shares, and not for the counts.", "The d shell of Ca is wide enough to take in part of the neighbours' states, so its weight at the Fermi level can be too high."], "caution": "Some of these results are doubtful; see the notes after them.", "values": {"filled_shells": {"Ni 3d": {"electrons_per_atom": 9.1, "centre_eV": -1.48, "lower_mark_eV": -2.9, "upper_mark_eV": -0.9}, "Cu 3d": {"electrons_per_atom": 9.9, "centre_eV": -2.96, "lower_mark_eV": -3.3, "upper_mark_eV": -2.3}}, "states_at_the_fermi_level_per_eV_per_atom": 0.54, "mean_states_per_eV_per_atom_in_ranges_from_the_fermi_level": {"−1.5 to 0 eV": 1.11, "−0.3 to 0 eV": 0.59, "0 to 0.3 eV": 0.45, "0 to 1.5 eV": 0.71}, "shares_at_the_fermi_level_percent": {"Ca 3d": 38, "Ni 3d": 15, "Cu 3d": 4, "the rest": 43}, "states_at_the_fermi_level_per_eV_per_atom_of_its_element": {"Ca 3d": 0.41, "Ni 3d": 0.49, "Cu 3d": 0.072}}, "structure": {"cell": {"a": 11.619, "b": 4.074, "c": 11.806}, "sites": [["Ca", "4c", 0.0584, 0.25, 0.1261], ["Ca", "4c", 0.2125, 0.25, 0.8001], ["Ca", "4c", 0.3854, 0.25, 0.0543], ["Ni", "4c", 0.125, 0.25, 0.3696], ["Cu", "4c", 0.2942, 0.25, 0.4855], ["Cu", "4c", 0.467, 0.25, 0.8157]], "relaxed_in": "r²SCAN", "starting_structure": "a calculated one from the Alexandria database"}, "ground_state": {"method": "r²SCAN", "program": "our DFT code", "energy_above_hull_meV_per_atom": 26, "magnetic_order": "none"}, "notes_on_the_results": {"notes": ["Within 1.5 eV of the Fermi level the density of states, per eV and atom and averaged over about 0.1 eV, is highest (3.03) at −1.35 eV. It stays above half of that from −1.63 to −1.12 eV, which reaches beyond those 1.5 eV. Within 1.5 eV of the Fermi level it is lowest (0.25) at −0.65 eV.", "The rest of the states lies in shells that aren't named, such as most elements' outer s, or in no orbital, as between the atoms. At the Fermi level it is so large that the named shells are a poor description. Most metals' empty p shells aren't projected on, so their neighbours' counts and shares take in part of that weight."]}, "run_times": {"this_property": ["Our DFT code, r²SCAN single point with density of states, 2 runs (24 atoms, 81 k-points, 576-point k-mesh for the density of states): 92 s to 3.6 min each on 16 vCPUs.", "Of these, the runs added for the analysis of the shells (methods run: r²SCAN) used 25 vCPU-minutes.", "Of these, the runs added for the analysis of the Fermi level (methods run: r²SCAN) used 57 vCPU-minutes.", "A calculation may also rest on runs that weren't added for it."]}}